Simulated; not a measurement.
{"formula": "C6H2Cl4InN2S4", "space_group": "Cmcm", "property": "surface energy and band edges", "of": {"face": "(0 0 1)", "termination": "0.5 Cl (out of S2Cl), with half a plane of InCl2 at 1.98 Å, N at 3.47 Å, S2Cl0.5 (out of S2Cl) at 3.92 Å, 2 C at 4.78 Å, C2H2 at 5.42 Å, 2 C at 6.06 Å and S2Cl at 6.92 Å beneath it as cut"}, "method": {"name": "r²SCAN+rVV10 on a slab, with HSE06 for the band edges that are marked so", "program": "dft", "known_error": "Magnets with a gap are untested, and on ten faces of other crystals ionisation energies were on average 0.8 eV too low in r²SCAN and 0.4 eV off in HSE06, and up to 1.7 and 1.1 too low."}, "notes": ["The slab was started in the crystal's magnetic order, and no other was tried at the face.", "Layers, chains or molecules can stay where the learned potential left them, with forces under the limit, so the outer atoms' moves are unsure.", "The cut isn't flat, but goes round some atoms.", "The cut breaks 2.2 In–N (2.49 Å) bonds per nm², for the two new faces together.", "The slab's atoms weren't shaken in DFT, so any distortion that orders the orbitals at the face may have been missed. In our tests with a U on six faces whose ions have a choice of orbitals, shaking lowered two surface energies, by 12 and 23%.", "The slab is bare and stoichiometric. A learned potential (PET-OMat) chose its cut and starting positions, from which r²SCAN+rVV10 relaxed it, with its middle held. A reconstruction may have been missed.", "The remaining notes are on the crystal's structure and ground state.", "r²SCAN+rVV10 can choose the wrong magnetic order, or give one to a crystal that really has none."], "caution": "Some of these results are doubtful; see the notes after them.", "structure": {"cell": {"a": 8.892, "b": 10.443, "c": 13.777}, "sites": [["In", "4c", 0, 0.0183, 0.25], ["C", "8e", 0.3383, 0, 0], ["C", "16h", 0.08, 0.4047, 0.0464], ["N", "8f", 0, 0.209, 0.1418], ["H", "8e", 0.2164, 0, 0], ["S", "16h", 0.1568, 0.2785, 0.1097], ["Cl", "8f", 0, 0.1221, 0.6066], ["Cl", "8g", 0.23, 0.5582, 0.25]], "relaxed_in": "r²SCAN+rVV10", "starting_structure": "a measured one from the Crystallography Open Database", "slab": {"atoms": 152, "thickness_A": 27.6, "surface_cell": {"a": 8.89, "b": 10.44, "gamma": 90.0}}}, "values": {"surface_energy_J_per_m2": 0.28, "ionisation_energy_eV": 6.62, "electron_affinity_eV": 6.12, "ionisation_energy_hse06_eV": 6.85, "electron_affinity_hse06_eV": 5.99, "gap_at_face_eV": 0.5, "tensile_surface_stress_averaged_over_directions_N_per_m": 0.0, "outer_atoms_move_out_from_slab_middle_A": {"Cl": -1.11}}, "ground_state": {"method": "r²SCAN+rVV10", "program": "dft", "energy_above_hull_meV_per_atom": 249, "magnetic_order": "antiferromagnetic"}, "notes_on_the_results": {"notes": ["Relaxing moves Cl atoms by up to 2.0 Å, so the values are of a face that has rearranged, and may no longer end as it was cut.", "The remaining notes are on the crystal's structure and ground state.", "In r²SCAN+rVV10, a gap as narrow as this crystal's is often half the real one, or less."]}, "run_times": {"this_property": ["The learned potential PET-OMat, first guess at the structure, which DFT may not use (76 atoms): 21 s on 4 vCPUs (AMD EPYC).", "The learned potential PET-OMat, screening and relaxations of candidate slabs, 5 runs: from 9 s (at most 96 atoms) to 17 min (at most 200 atoms, 5 faces) on 16 vCPUs (AMD EPYC), summing to 39 min.", "r²SCAN+rVV10 relaxation in a fixed cell, 5 runs (spin-polarised, cell with vacuum): from 2.3 min (76 atoms, 6 k-points, 7 steps) to 7.5 min (152 atoms, 6 k-points, 8 steps) on 16 vCPUs (Intel Xeon), summing to 24 min.", "r²SCAN+rVV10 relaxation in a fixed cell (228 atoms, 4 k-points, spin-polarised, cell with vacuum, 6 steps): 5.2 min on 32 vCPUs (Intel Xeon).", "r²SCAN+rVV10 single point, 12 runs (spin-polarised): from 38 s (76 atoms, 36 k-points) to 7.9 min (228 atoms, 9 k-points, cell with vacuum) on 16 vCPUs (Intel Xeon), summing to 36 min.", "r²SCAN+rVV10 single point with band energies, 5 runs (spin-polarised): from 23 s (76 atoms, 8 k-points, bands at 1 k-point) to 14 min (228 atoms, 9 k-points, bands at 12 k-points, cell with vacuum) on 16 vCPUs (Intel Xeon), summing to 32 min.", "HSE06 single point with band energies (76 atoms, 4 k-points, bands at 2 k-points, spin-polarised): 70 s on 32 vCPUs (Intel Xeon).", "HSE06 single point, 2 runs (76 atoms, 4 k-points, spin-polarised, cell with vacuum): 5.1 to 7.8 min each on 16 vCPUs (Intel Xeon).", "HSE06 single point (152 atoms, 4 k-points, spin-polarised, cell with vacuum): 13 min on 32 vCPUs (Intel Xeon).", "Together these used 48 vCPU-hours.", "These runs were for 3 cuts of its faces together."]}}